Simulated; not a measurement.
{"formula": "TaCoIrAl", "space_group": "F-43m", "property": "band gap and magnetic moments under pressure", "method": {"name": "r²SCAN, from cells of slightly less and more volume with the shape and atoms relaxed, at 0 K", "program": "dft", "known_error": "In our tests of r²SCAN on nine mostly stiff crystals without moments, the gap's dE/d ln V was on average 1.0 eV from the measured one and its dE/dP 7 meV per GPa, though a soft crystal's error per GPa can be many times that, and those tests say nothing of a magnet's slopes."}, "notes": ["The slopes leave out spin–orbit coupling, which can change them.", "The remaining notes are on the crystal's structure and ground state.", "r²SCAN can choose the wrong magnetic order, or give one to a crystal that really has none."], "caution": "The crystal's structure or ground state is in some doubt; see the notes after the results.", "values": {"gap_slope_with_pressure_meV_per_GPa": null, "gap_slope_with_log_volume_eV": null, "least_direct_gap_slope_with_log_volume_eV": null, "log_moment_slope_with_log_volume": 0.19, "hydrostatic_bulk_modulus_GPa": 234}, "structure": {"cell": {"a": 6.119}, "sites": [["Ta", "4a", 0, 0, 0], ["Co", "4c", 0.25, 0.25, 0.25], ["Ir", "4d", 0.75, 0.75, 0.75], ["Al", "4b", 0.5, 0.5, 0.5]], "relaxed_in": "r²SCAN", "starting_structure": "a calculated one from the Open Quantum Materials Database"}, "ground_state": {"method": "r²SCAN", "program": "dft", "energy_above_hull_meV_per_atom": 0, "band_gap_eV": 0.06, "band_gap_with_spin_orbit_eV": 0.06, "magnetic_order": "ferromagnetic"}, "notes_on_the_results": {"notes": ["With 1% less and more volume (steps of 0.01 in ln V), and the shape and atoms relaxed, in the same magnetic order, the pressure changes by +2.39 and −2.29 GPa, which is a bulk modulus of 234 GPa.", "The r²SCAN gap falls under 0.05 eV, which counts as none, when squeezed, so no slope is given. From the squeezed cell to the stretched one, the conduction bands begin 0.032, 0.063 and 0.093 eV above the top of the valence bands.", "The integral of the spin density's size, which is 0.55 μB per atom, changes by −0.19% when squeezed and by +0.19% when stretched, so d ln m/d ln V is 0.19. The net moment doesn't change.", "The remaining notes are on the crystal's structure and ground state.", "The gap depends on the magnetic order: on the k-points of the final runs in r²SCAN, an order with opposed spins at +17.6 meV per Co has a gap of about 0.5 eV, where the given order has none.", "Calculated moments can open a gap as narrow as this crystal's in one that is really a metal, as r²SCAN's do in TaSe₂, though a real gap may also be wider."]}, "run_times": {"this_property": ["r²SCAN relaxation in a fixed cell, 3 runs (4 atoms, 15×15×15 k-mesh, spin-polarised, 1 step): 5 to 11 s each on 16 vCPUs (AMD EPYC), summing to 26 s.", "r²SCAN single point with band energies, 3 runs (4 atoms, 15×15×15 k-mesh, spin-polarised): from 30 s (bands at 87 k-points) to 38 s (bands at 136 k-points) on 4 vCPUs (Intel Xeon), summing to 98 s.", "Together these used 13 vCPU-minutes."]}}